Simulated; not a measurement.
{"formula": "LaIr4Ge2", "space_group": "P4_2/mnm", "property": "relaxed structure and formation energy", "method": {"name": "r²SCAN", "program": "our DFT code", "known_error": "On alloys and other crystals with few anions or none in our tests, it missed measured formation enthalpies by 0.05 eV per atom and volumes by 1.5% on average. Its competing phases and elements may have used any of our builds. Put on one zero, their energies agreed within 0.13 meV per atom in nine of ten, but about one magnetic run in fifty ended in another state."}, "notes": ["A learned potential took the relaxation's first steps, and DFT finished it. No distortion of lower symmetry was looked for, except any that an order of spins or orbitals brings, so the crystal may be unstable against one.", "The values with spin–orbit coupling rest on a further run, with no atom moved. All the others leave it out. In our tests on six compounds, our DFT code and VASP differed by 0.01 eV per atom on average in the coupling's effect on the formation energy.", "The hull is built from a list of measured and predicted phases of these elements, in the same method. Most of those were relaxed by a learned potential and then loosely by DFT, which in a few left the potential's cell as it was.", "In our tests the cohesive energies of 22 transition metals missed by 0.4 eV per atom on average, and a compound carries its elements' errors in proportion.", "The states at the Fermi level are averaged over about 0.1 eV.", "The formation energy is relative to double hcp La, fcc Ir and diamond Ge.", "Our list of phases has no other structure of this formula, so none was compared."], "values": {"formation_energy_eV_per_atom": -0.59, "energy_above_hull_meV_per_atom": 40, "cohesive_energy_eV_per_atom": 6.33, "band_gap_eV": 0.0, "states_at_fermi_level_per_eV_per_atom": 0.41, "unenhanced_sommerfeld_coefficient_mJ_per_K2_per_mol_of_atoms": 0.97, "density_g_per_cm3": 14.65, "volume_Å3_per_atom": 17.05, "magnetic_order": "none", "formation_energy_with_spin_orbit_eV_per_atom": -0.58, "band_gap_with_spin_orbit_eV": 0.0, "states_at_fermi_level_with_spin_orbit_per_eV_per_atom": 0.42, "dimensions_of_bonding": 3, "is_polar": false, "nearest_neighbours_Å": {"Ir–Ge": 2.54, "La–Ge": 3.01}, "neighbours": {"La": "6 Ge (2 at 3.01 and 4 at 3.18 Å), 12 Ir (8 at 3.39 and 4 at 3.51 Å) and 2 La at 3.93 Å", "Ir": "3 Ge (1 at 2.54 and 2 at 2.55 Å), 6 Ir (1 at 2.69, 4 at 2.73 and 1 at 2.96 Å) and 3 La (2 at 3.39 and 1 at 3.51 Å)", "Ge": "6 Ir (2 at 2.54 and 4 at 2.55 Å) and 3 La (1 at 3.01 and 2 at 3.18 Å)"}, "shortest_distances_of_other_pairs_Å": {"Ge–Ge": 3.93}, "lowest_mixture_of_other_formulas": [{"formula": "La5Ir19Ge12", "space_group": "P-62m", "share_of_atoms": 0.735, "formation_energy_eV_per_atom": -0.664, "structure_is_by_analogy": true}, {"formula": "LaIr2Ge", "space_group": "I4_1/amd", "share_of_atoms": 0.163, "formation_energy_eV_per_atom": -0.871, "structure_is_by_analogy": true}, {"formula": "Ir", "share_of_atoms": 0.102}], "energy_above_that_mixture_meV_per_atom": 40}, "structure": {"cell": {"a": 7.795, "c": 3.927}, "sites": [["La", "2a", 0, 0, 0], ["Ir", "8i", 0.1544, 0.577, 0], ["Ge", "4f", 0.2734, 0.2734, 0]], "relaxed_in": "r²SCAN", "before_relaxation": {"source": "a calculated one from the Alexandria database", "space_group": "P4_2/mnm", "cell": {"a": 7.84, "c": 3.959}, "sites": [["La", "2a", 0, 0, 0], ["Ir", "8i", 0.1553, 0.5781, 0], ["Ge", "4f", 0.274, 0.274, 0]]}}, "notes_on_the_results": {"notes": ["The relaxed crystal is itself among the listed phases, one from Alexandria.", "No lower state came from starting with parallel spins."]}, "run_times": {"relaxation_and_ground_state": ["The learned potential PET-MAD, first guess at the structure, which DFT may not use (14 atoms): 12 s on 4 vCPUs (AMD EPYC).", "Our DFT code, r²SCAN single point, 5 runs (14 atoms): from 16 s (160 k-points, light settings) to 37 s (54 k-points, spin-polarised) on 4 vCPUs (Intel Xeon), summing to 2.4 min.", "Our DFT code, r²SCAN relaxation (14 atoms, 160 k-points, 7 steps): 25 s on 16 vCPUs (Intel Xeon).", "Our DFT code, r²SCAN single point with band energies (14 atoms, 180 k-points, bands at 118 k-points): 28 s on 16 vCPUs (Intel Xeon).", "Our DFT code, r²SCAN single point with density of states (14 atoms, 108 k-points, 864-point k-mesh for the density of states): 25 s on 16 vCPUs (Intel Xeon).", "Our DFT code, r²SCAN+SOC single point with density of states (14 atoms, 108 k-points, 864-point k-mesh for the density of states): 24 s on 16 vCPUs (AMD EPYC).", "Together these used 38 vCPU-minutes."]}}